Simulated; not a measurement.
{"fragment": "CH4", "formula": "CH4", "covered_by": "I*, 6 in the cell, or 5.9 a nm²", "face": "Ru(0001)", "about": "Part of a network of reactions for the thermal atomic layer deposition of Ru on itself. The slab was cut from the crystal at rev-vdW-DF2's lattice (a = 2.711, c = 4.276 Å), and is 6.4 Å thick, with its lowest 50% of atoms held. In rev-vdW-DF2's tests of this slab with Cl, CO and an adatom, a finer k-mesh than the energies' moved an energy of adsorption by up to 0.01 eV (0.5%), a wider cell (where the site was the same) by 0.01 eV (0.6%), and more held layers by 0.07 eV (3.3%), where the percentages are of those energies' mean size.", "method": "Plane-wave PAW DFT in our DFT code. rev-vdW-DF2 made the structures and vibrations, from starts that learned potentials proposed, and r²SCAN+rVV10, optB88-vdW and RPBE are single points on those structures. optB88-vdW is close kin to rev-vdW-DF2, so their agreement shows little. RPBE has no dispersion, so it binds large fragments too weakly, to the slab and to each other. A star marks what is adsorbed. Energies are electronic, with no zero-point energy unless they say so. PET-MAD ran with D3 dispersion. The slab is Ru64, with its lowest 32 atoms held, in a cell of 1.02 nm² by 25 Å, with a dipole correction. Its k-mesh is 2×2 shifted for structures and 3×3 shifted for energies, which are extrapolated from a Gaussian smearing of 0.2 eV. Each energy had a search for lower electronic states. rev-vdW-DF2's also tested for a magnet, and the other methods have spin only where it found one. In a bond or a structure the slab's atoms are marked (s) and the layer's (l), and z is from the slab's highest atom under the layer alone. Atoms count as bonded within 1.22 times the sum of their covalent radii plus 0.1 Å, and hollows of different stacking aren't told apart. Wavenumbers are with the slab held still, so by the reduced mass the stretch of a bond to one of its atoms is too low, by up to about half where that atom is much the lighter. The layer is held still too, so the stretch of a heavy atom's bond to one of its light atoms can be several times too low. The layer's copies are spectators, and whatever the equation names is added to them. Every structure has that same count, which stay whole on the slab but are arranged anew, and its energy is taken against the layer alone, as its own search arranged it, which needn't be the lowest way. What is added can squeeze the spectators into the rest of a small cell, which can cost more than on a wide face at this coverage. Only a metal atom that is added, bare or in a complex, may bond to spectators, and not if one of its ligands is their like. Any other bond to one counts as another species, and so as another step. Whether such a layer would form, or last at a process's temperature, isn't tested here.", "the_layer_alone_in_rev-vdW-DF2": {"copies_by_their_bonds": {"I to 3 Ru": 6}}, "known_errors": ["Against 9 binding energies of H, O and small molecules on Ru, Rh and Ir, derived from measurements, the mean absolute error was 0.33 eV (29% of the mean size) in rev-vdW-DF2, 0.49 (43%) in r²SCAN+rVV10, 0.33 (29%) in optB88-vdW and 0.29 (25%) in RPBE. In rev-vdW-DF2, all of them were too strong. RPBE's error is mostly that of NH₃ and two alkanes, which it binds too weakly or not at all. In rev-vdW-DF2, 7 differences between them of over 0.2 eV (0.61 on average) were 25% off, and 100% had the right sign. So rev-vdW-DF2 missed our pass mark (0.2 eV and 25%, with differences under 50% off and 85% right in sign). Trends between faces are barely tested. No measured case had a halogen, a precursor or a large ligand, or was on Mo or a compound.", "That check is of clean faces. Among spectators only two values were checked, water's binding among O on Ru and CO's barrier to burning among O on Rh (with 0.44 of a layer, against the measured 0.5), and the mean absolute error was 0.18 eV (20% of the mean size) in rev-vdW-DF2, 0.33 (37%) in r²SCAN+rVV10, 0.18 (21%) in optB88-vdW and 0.27 (30%) in RPBE. These are too few for a pass.", "A lower arrangement may exist. A fragment that is no step's reactant has seldom had such a start.", "Of 161 random states and tops on covered faces, a search twice as long from another seed found one lower by over 0.1 eV for 29 (18%), by 1.12 eV at most, and only a higher one for 25. It found one for 1 of the 2 that had none.", "In 14 random cases with no spin in the narrower cells, VASP's r²SCAN+rVV10 gave the saddles' heights over their two ends within 0.008 eV of this program's on average (1.0% of their mean size), and 0.04 eV at worst."], "search": "The learned potential PET-MAD relaxed 56 starts, and then 32 changes to the lowest. Another learned potential relaxed the lowest again. DFT relaxed 5 of the proposed structures.", "reaction": "CH4(g) → CH4*", "its_energy_eV": {"covered": {"rev-vdW-DF2": -0.23, "r²SCAN+rVV10": -0.27, "optB88-vdW": -0.29, "RPBE": 0.15, "range": "0.44 eV, 187% of their mean size (0.06 eV without RPBE)", "signs": "differ, but only by RPBE's"}, "clean": {"rev-vdW-DF2": -0.13, "r²SCAN+rVV10": -0.18, "optB88-vdW": -0.16, "RPBE": 0.11}}, "rise_from_the_clean_face_eV": {"rev-vdW-DF2": -0.1, "r²SCAN+rVV10": -0.09, "optB88-vdW": -0.13, "RPBE": 0.04, "range": "0.17 eV, of values near zero (0.04 eV without RPBE)", "signs": "differ, but only by RPBE's"}, "in_rev-vdW-DF2": {"bonded": "it lies clear of the slab", "bonded_on_the_clean_face": "no bond to the slab", "bonds_to_the_slab_Å": "none, and the nearest contact is 2.77 Å", "own_bonds_Å": {"C1–H2": 1.1, "C1–H3": 1.1, "C1–H4": 1.1, "C1–H5": 1.1}, "bader_charge_e": -0.03, "bader_charges_e": {"C1": -0.01, "H2": -0.01, "H3": -0.01, "H4": -0.01, "H5": -0.01}, "work_function_eV": {"the_layer_alone": 4.43, "with_it": 4.42}, "wavenumbers_cm-1": "42 50 68 72 74 82 1271 1276 1277 1485 1486 2908 3001 3051 3052", "to_the_nearest_spectators_Å": ["H2–I(l) 3.60", "H3–I(l) 3.60", "H5–I(l) 3.60"], "structure_Å": "C1 0.00 0.00 3.83; H2 -1.02 0.18 4.19; H3 0.67 0.79 4.19; H4 0.00 0.00 2.73; H5 0.35 -0.98 4.19; I(l) -3.80 -1.06 2.26; I(l) 0.99 3.81 2.26; I(l) 2.81 -2.76 2.26"}, "run_times": ["a search for a fragment's layers with the learned potential PET-MAD (74 atoms): 681 s on 16 vCPUs (AMD EPYC).", "anneals by molecular dynamics, and relaxations with a learned potential, and not DFT (70 atoms): 118 s on one shared H100.", "relaxations with a learned potential, and not DFT, 2 runs (70 to 75 atoms): 1 s each on one shared H100.", "rev-vdW-DF2 relaxation of a slab in our DFT code, 9 runs (70 to 75 atoms): 32 to 522 s each on 16 vCPUs (AMD EPYC, Intel Xeon).", "rev-vdW-DF2 single point on a slab in our DFT code, with a search for lower electronic states, 4 runs (70 to 75 atoms): 33 to 1,342 s each on 16 vCPUs (AMD EPYC, Intel Xeon).", "a search for a fragment's poses with the learned potential PET-MAD (69 atoms): 65 s on 16 vCPUs (AMD EPYC).", "a search for a fragment's poses among spectators with the learned potential PET-MAD (75 atoms): 294 s on 16 vCPUs (Intel Xeon).", "r²SCAN+rVV10 single point on a slab in our DFT code, with a search for lower electronic states, 2 runs (70 to 75 atoms): 121 to 224 s each on 16 vCPUs (AMD EPYC, Intel Xeon).", "optB88-vdW single point on a slab in our DFT code, with a search for lower electronic states, 2 runs (70 to 75 atoms): 40 to 53 s each on 16 vCPUs (AMD EPYC).", "RPBE single point on a slab in our DFT code, with a search for lower electronic states, 2 runs (70 to 75 atoms): 52 to 61 s each on 16 vCPUs (AMD EPYC, Intel Xeon).", "rev-vdW-DF2 force constants of an adsorbate by finite differences in our DFT code (75 atoms): 670 s on 16 vCPUs (AMD EPYC)."]}